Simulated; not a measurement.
{"property": "binding of a point defect to a dislocation", "host": "GaSb", "host_structure": "zinc-blende", "dislocation": "90° Shockley partial", "burgers_vector": "1/6⟨112⟩, 2.50 Å long", "line": "⟨110⟩", "glide_plane": "{111}", "core": "Ga core", "form": "glide set, with the double-period reconstruction", "defect": "interstitial Be", "series": ["Interstitials at the 90° Shockley partial (Ga core; double period) in GaSb, by defect", "Interstitial Be at the dislocations of GaSb, by dislocation"], "definition": "The defect's energy in the perfect crystal less that at its best place found at the core, each over the same cell without it, so that a positive value means attraction. The defect is defined by the atoms added and removed, and may take any shape. The main value has the Fermi level at the middle of each method's own gap, and on each side the charge that HSE06 makes stable there, among those found. The cores' own bands keep their filling.", "cell": "A periodic cell of 576 atoms, 17.3 Å long along the line, has two straight dislocations of opposite sign, joined by a ribbon of intrinsic stacking fault. Each lies 21 Å from the nearest other, and the cell was strained to cancel its mean stress, except along the line. The two cores are chemically unlike, and can carry opposite charges, which shifts each one's electrostatic potential. One dislocation takes the defect.", "method": "Plane-wave PAW DFT in our DFT code, at 0 K, with no vibrations or spin–orbit coupling. Every run has a cutoff of 330 eV (the middle of its fade, and below the program's default for many elements), with our DFT code's larger frozen core for Sb, and Gaussian smearing of 0.01 eV. r²SCAN relaxed the structures, at its own lattice. The values in HSE06 and a dielectric-dependent r²SCAN hybrid (6.4% exact exchange, which is 1/ε∞ in r²SCAN) are single points on those. Each supercell's energy follows our DFT code's search for lower electronic states, magnetic ones included. The reference is a perfect supercell of 576 atoms with the same length along the line. Forces are under 0.02 eV/Å, at the k-point (¼, ¼, ¼). Charged cells have Kumagai and Oba's correction, with r²SCAN's static permittivity (a mean of 16.8), and the two cells are aligned by the potential at the atoms farthest from the cores. A charge counts only where our own test finds its carriers bound to the defect, and not spread through the cell or along a core. A carrier that only a hybrid's own relaxation would trap is missed.", "search": "At the core the learned potential PET-MAD made 96 relaxations, from unlike hollows and other places and from random leaps. At each charge of the main search another learned potential relaxed 76 starts. In 96 more in all, the interstitial had changed places with a near atom. DFT relaxed 21 structures: the lowest of those, and at other charges its own lowest and some with a bond opened. The perfect crystal was searched likewise, with 11 in DFT.", "known_errors": "This kind of calculation missed its small check against measurements. In Si, r²SCAN binds neutral O 44% and neutral B 90% more strongly than measured, and neutral Au 53% more weakly, though measurements average over sites. A weaker check of sites, mostly against images of nitride alloys, passed with 9 of 10: in eight cases in GaN, AlN and diamond (four from one experiment) r²SCAN puts the solute on the observed side of the core, as its size alone would, and in GaN it picks the dislocation that gathers more Al, but not the one that gathers more Mg. Binding energies in other hosts, and the charge levels, are unchecked. In 15 repeats, a cell with 1.8 times the atoms changed r²SCAN's binding by 0.025 eV (3%) on average, and by up to 0.08 eV (20%) for a charged dopant in GaAs. In 5, a longer line changed it by 0.016 eV (1%) on average. In 29 random cases, two searches from different seeds, one twice as wide and neither with exchanges of atoms, gave main values within 0.05 eV in 25. For a vacancy and an interstitial in SiC they differed by 0.6 and 0.7 eV (19 and 66%). In 6 cases the energy at some charge differed by over 0.1 eV, so the other charges and the levels are less sure. On 67 bindings in 14 semiconductors, r²SCAN in VASP differed by 0.024 eV (2%) on average, and at most by 0.18 eV (43%), for Cu in InP. That leaves out five in which VASP ended in another spin state, and those in which it gave no value. In 58 tests of r²SCAN, PBEsol and RPBE on small cells, these settings gave forces within 0.5% of those at 600 eV with the default cores.", "doubts": ["Some of these results are doubtful; see the notes after them."], "charge": {"at_the_core": 0, "in_the_perfect_crystal": 0}, "binding_energy_eV": {"r²SCAN": 0.61, "HSE06": 0.61, "dielectric-dependent r²SCAN hybrid": 0.61}, "by_charge": {"+2": {"r²SCAN at the core": "3 Ga + 2 Sb at 2.40–2.83 Å, 0.0 μB", "r²SCAN in the perfect crystal": "3 Sb + 3 Ga at 2.52–2.70 Å, 0.0 μB, and metastable, as freeing carriers to a band gains 0.47 eV"}, "+1": {"r²SCAN at the core": "4 Sb at 2.44–2.49 Å, 1.0 μB", "r²SCAN in the perfect crystal": "4 Sb + 6 Ga at 2.63–3.16 Å, 1.0 μB, and metastable, as freeing carriers to a band gains 0.68 eV"}, "0": {"r²SCAN at the core": "4 Sb at 2.44–2.49 Å, 0.0 μB", "r²SCAN in the perfect crystal": "4 Sb + 1 Ga at 2.46–2.58 Å, 0.0 μB", "binding_eV": {"r²SCAN": 0.61, "HSE06": 0.61}}, "−2": {"r²SCAN at the core": "changes the other dislocation's bonds, probably by passing carriers to it", "r²SCAN in the perfect crystal": "not calculated"}}, "charge_levels": {"about": "Transitions between the charges that count, in eV above the perfect crystal's valence edge, so with no shallow, hydrogen-like ones. HSE06 has only the charges that r²SCAN makes stable in or near its gap, at the core or in the crystal. The core's are given only within the window in which the clean core stays neutral, as judged by the clean array's bands and by opening a bond to trap two carriers.", "r²SCAN": {"crystal's_gap": 0.42, "in_the_perfect_crystal": "none found", "window": [0.07, 0.37], "binding_eV_with_the_Fermi_level_at_the_window's_ends": [0.61]}, "HSE06": {"in_the_perfect_crystal": "none found", "window": [0.1, 0.68], "at_the_core": {"+2/0": 0.3}, "binding_eV_with_the_Fermi_level_at_the_window's_ends": [0.61]}}, "by_place": {"about": "r²SCAN's binding at each unlike place that it relaxed, with the charge +2 there and in the perfect crystal.", "columns": ["x from the core's middle (Å)", "y", "the clean site's volume (% over the crystal's)", "nearest atoms", "binding (eV)"], "rows": [[0.8, 0.7, -1.7, "3 Ga + 2 Sb at 2.40–2.83 Å", 1.39], [-0.9, 0.7, -2.1, "3 Ga + 2 Sb at 2.41–2.82 Å", 1.39], [0.0, 0.3, -0.7, "3 Sb + 1 Ga at 2.43–2.64 Å", 1.31], [-3.5, 0.4, -0.8, "1 Ga + 3 Sb at 2.30–2.46 Å", 1.22], [7.0, 0.1, -0.8, "4 Sb at 2.44–2.49 Å"], [3.5, 0.4, -0.6, "3 Sb + 1 Ga at 2.40–2.49 Å"]]}, "structures_in_r²SCAN": {"about": "Of the main states. Atoms are given in Å from the guest, with z along the line, and at the core y normal to {111}. The crystal's nearest neighbours are 2.66 Å apart. An interstitial's clean site is the six nearest atoms of the clean cell. A Löwdin charge depends on its basis, and suits only a comparison of the two places.", "clean_core": {"period_ang": 8.67, "in_8.67_ang_of_line": {"rings_of_3_4_5_or_7_atoms": {"5": 4, "7": 8}, "atoms_without_their_four_usual_neighbours": {"Ga bonded to 1 Ga and 3 Sb": 4}}, "shortest_and_longest_bonds_ang": {"Ga–Sb": [2.61, 2.79], "Ga–Ga": [2.49, 2.5]}, "least_and_greatest_bond_angle_deg": [91, 135]}, "at_the_core": {"ang_from_the_core's_middle": 7.0, "side": "level with its middle", "clean_site's_Voronoi_volume_percent_over_the_crystal's": -0.8, "nearest_atoms": "4 Sb at 2.44–2.49 Å", "host_atoms_that_moved_over_0.3_bonds": 3, "Lowdin_charge_e": 1.3, "moment_added_to_the_cell_muB": 0.0, "atoms": ["Be 0.00 0.00 0.00", "Sb 0.99 -0.83 2.07", "Sb 1.01 -0.85 -2.06", "Sb -2.32 -0.86 0.04", "Sb 0.22 2.48 -0.04", "Ga 0.70 -3.47 2.14", "Ga 3.55 -0.01 2.15", "Ga 3.54 -0.01 -2.21", "Ga 0.73 -3.49 -2.20", "Ga -3.72 0.19 -1.92", "Ga -0.95 3.51 2.09", "Ga -3.66 0.00 2.13", "Ga -0.17 -0.02 -4.27", "Ga -0.86 3.58 -2.17", "Ga -0.22 -0.02 4.32", "Ga 2.66 3.52 -0.04", "Ga -3.04 -3.44 -0.06"]}, "in_the_perfect_crystal": {"nearest_atoms": "4 Sb + 1 Ga at 2.46–2.58 Å", "host_atoms_that_moved_over_0.3_bonds": 1, "Lowdin_charge_e": 1.31, "moment_added_to_the_cell_muB": 0.0, "relaxation_volume_from_the_cell's_pressure_ang3": 4.2, "atoms": ["Be 0.00 0.00 0.00", "Sb 1.16 -0.83 2.01", "Ga -1.20 0.85 -2.08", "Sb 0.01 2.58 0.02", "Sb -2.42 -0.87 0.02", "Sb 1.23 -0.87 -2.09", "Ga 0.00 0.00 4.24", "Ga 3.68 0.00 2.12", "Ga 1.22 -3.48 2.12", "Ga 2.48 3.55 -0.04", "Ga -1.28 3.55 2.14", "Ga 3.74 0.01 -2.20", "Ga 1.23 -3.53 -2.20", "Ga -3.78 0.02 2.14", "Ga -2.52 -3.53 -0.04", "Ga -1.25 3.63 -2.16", "Ga -3.84 -0.04 -2.16", "Ga 0.05 -0.04 -4.41"]}}, "notes_on_the_results": {"doubts": ["At the main charge, a state 0.10 eV lower in r²SCAN was set aside, as the other dislocation's bonds had changed in it.", "Atoms over two bonds from the defect moved by up to 2.5 Å, so the core has shifted or been rebuilt, and the value holds for one defect in each 17 Å of line.", "Our DFT code warned of gap_may_close in HSE06 and the dielectric-dependent r²SCAN hybrid."]}, "run_times": ["r²SCAN relaxation of the host alone in the dipole's cell, with a search for lower electronic states, in our DFT code (576 atoms): 64 s on one H100.", "a search of a defect's sites and shapes, with the learned potential PET-MAD, 2 runs (576 atoms): 368 to 595 s each on 16 vCPUs (AMD EPYC).", "r²SCAN relaxation of the defect in the dipole's cell, with a search for lower electronic states, in our DFT code, 21 runs (577 atoms): 63 to 212 s each on one H100.", "relaxations with a learned potential, and not DFT, 12 runs (577 atoms): 4 to 21 s each on one shared H100.", "r²SCAN relaxation of the host after the guest has left, in the dipole's cell, with a search for lower electronic states, in our DFT code, 2 runs (576 atoms): 98 to 105 s each on one H100.", "HSE06 single point of the defect in the dipole's cell, with a search for lower electronic states, in our DFT code, 2 runs (577 atoms): 133 to 144 s each on one H100.", "HSE06 single point of the host alone in the dipole's cell, with a search for lower electronic states, in our DFT code (576 atoms): 132 s on one H100.", "r²SCAN relaxation of carriers that the clean core traps, in the dipole's cell, with a search for lower electronic states, in our DFT code, 2 runs (576 atoms): 65 to 146 s each on one H100.", "HSE06 single point of carriers that the clean core traps, in the dipole's cell, with a search for lower electronic states, in our DFT code (576 atoms): 147 s on one H100.", "dielectric-dependent r²SCAN hybrid single point of the defect in the dipole's cell, with a search for lower electronic states, in our DFT code (577 atoms): 170 s on one H100.", "dielectric-dependent r²SCAN hybrid single point of the host alone in the dipole's cell, with a search for lower electronic states, in our DFT code (576 atoms): 180 s on one H100.", "r²SCAN relaxation of the host alone in the perfect supercell, with a search for lower electronic states, in our DFT code (576 atoms): 57 s on one H100.", "r²SCAN relaxation of the defect in the perfect supercell, with a search for lower electronic states, in our DFT code, 11 runs (577 atoms): 58 to 147 s each on one H100.", "HSE06 single point of the defect in the perfect supercell, with a search for lower electronic states, in our DFT code, 2 runs (577 atoms): 130 to 147 s each on one H100.", "HSE06 single point of the host alone in the perfect supercell, with a search for lower electronic states, in our DFT code (576 atoms): 136 s on one H100.", "dielectric-dependent r²SCAN hybrid single point of the defect in the perfect supercell, with a search for lower electronic states, in our DFT code (577 atoms): 177 s on one H100.", "dielectric-dependent r²SCAN hybrid single point of the host alone in the perfect supercell, with a search for lower electronic states, in our DFT code (576 atoms): 161 s on one H100."]}